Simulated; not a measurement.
{"formula": "Tl5InCl6", "space_group": "C2/m", "property": "relaxed structure and formation energy", "method": {"name": "r²SCAN+rVV10", "program": "our DFT code"}, "notes": ["A learned potential took the relaxation's first steps, and DFT finished it. No distortion of lower symmetry was looked for, except any that an order of spins or orbitals brings, so the crystal may be unstable against one.", "The values with spin–orbit coupling rest on a further run, with no atom moved. All the others leave it out. In our tests on six compounds, our DFT code and VASP differed by 0.01 eV per atom on average in the coupling's effect on the formation energy.", "The hull is built from a list of measured and predicted phases of these elements, in the same method. Most of those were relaxed by a learned potential and then loosely by DFT, which in a few left the potential's cell as it was.", "Without spin–orbit coupling, which lowers free atoms of Tl, Pb, Bi and Po, the cohesive energy is too high.", "A label such as Tl1 counts that element's sites, in the structure's order.", "The formation energy is relative to hcp Tl, fcc In and Cl₂ molecules.", "Our list of phases has no other structure of this formula, so none was compared.", "Without spin–orbit coupling, the gap in r²SCAN+rVV10 of a halide of Tl or Pb is typically about 10% too narrow.", "With spin–orbit coupling a gap in r²SCAN+rVV10 is usually too narrow, so it needn't be nearer the real one than the gap without."], "values": {"formation_energy_eV_per_atom": -1.132, "energy_above_hull_meV_per_atom": 55, "cohesive_energy_eV_per_atom": 2.99, "band_gap_eV": 2.15, "gap_is_direct": true, "least_direct_gap_eV": 2.15, "density_g_per_cm3": 5.82, "volume_Å3_per_atom": 32.1, "magnetic_order": "none", "formation_energy_with_spin_orbit_eV_per_atom": -1.057, "band_gap_with_spin_orbit_eV": 1.98, "least_direct_gap_with_spin_orbit_eV": 1.98, "dimensions_of_bonding": 3, "is_polar": false, "nearest_neighbours_Å": {"In–Cl": 3.16, "Tl–Cl": 3.18}, "neighbours": {"Tl1": "6 Cl (4 at 3.18 and 2 at 3.19 Å) [TlCl₆ octahedron]", "Tl2": "6 Cl (4 at 3.18 and 2 at 3.19 Å) [TlCl₆ octahedron]", "Tl3": "6 Cl at 3.18 Å [TlCl₆ octahedron]", "In": "6 Cl (4 at 3.16 and 2 at 3.17 Å) [InCl₆ octahedron]", "Cl1": "1 In at 3.17 Å and 5 Tl (4 at 3.18 and 1 at 3.19 Å)", "Cl2": "1 In at 3.16 Å and 5 Tl (4 at 3.18 and 1 at 3.19 Å)"}, "lowest_mixture_of_other_formulas": [{"formula": "TlCl", "space_group": "Pm-3m", "share_of_atoms": 0.667, "formation_energy_eV_per_atom": -1.214, "structure_is_from": "the Materials Project"}, {"formula": "Tl3InCl6", "space_group": "P4_2/m", "share_of_atoms": 0.278, "formation_energy_eV_per_atom": -1.358, "structure_is_by_analogy": true}, {"formula": "In", "share_of_atoms": 0.056}], "energy_above_that_mixture_meV_per_atom": 55}, "structure": {"cell": {"a": 7.784, "b": 13.482, "c": 7.787, "beta": 109.47}, "sites": [["Tl", "2a", 0, 0, 0], ["Tl", "4g", 0, 0.3325, 0], ["Tl", "4h", 0, 0.1663, 0.5], ["In", "2d", 0, 0.5, 0.5], ["Cl", "4i", 0.2519, 0, 0.7504], ["Cl", "8j", 0.2486, 0.3341, 0.7487]], "relaxed_in": "r²SCAN+rVV10", "before_relaxation": {"source": "a calculated one from the Alexandria database", "space_group": "C2/m", "cell": {"a": 7.959, "b": 13.768, "c": 7.952, "beta": 109.41}, "sites": [["Tl", "2a", 0, 0, 0], ["Tl", "4g", 0, 0.333, 0], ["Tl", "4h", 0, 0.1668, 0.5], ["In", "2d", 0, 0.5, 0.5], ["Cl", "4i", 0.2514, 0, 0.749], ["Cl", "8j", 0.2491, 0.3341, 0.7493]]}}, "notes_on_the_results": {"notes": ["Through their 6 Cl, Tl1 and Tl2 each share edges with 10 Tl and 2 In, and corners with 4 Tl (Tl–Cl–Tl 179°) and 2 In. Through its 6 Cl, Tl3 shares edges with 9 Tl and 3 In, and corners with 6 Tl (Tl–Cl–Tl 179°). Through its 6 Cl, In shares edges with 12 Tl, and corners with 6 Tl.", "The relaxed crystal is itself among the listed phases, one from Alexandria.", "No moments survive from a start with parallel spins.", "The band gap is direct, at Γ. The conduction bands are as low at the zone-boundary point k = (0, 1, 0), to within 0.01 eV. Here k is in the reciprocal axes of the conventional cell."], "on_the_method": {"known_error": "On compounds with a large volume per atom in our tests, it missed measured formation enthalpies by 0.06 eV per atom and volumes by 1.7% on average. Its competing phases and elements may have used any of our builds. Put on one zero, their energies agreed within 0.13 meV per atom in nine of ten, but about one magnetic run in fifty ended in another state."}}, "run_times": {"relaxation_and_ground_state": ["The learned potential PET-MAD, first guess at the structure, which DFT may not use (12 atoms): 14 s on 4 vCPUs (AMD EPYC).", "Our DFT code, r²SCAN+rVV10 single point, 2 runs (12 atoms, 3×3×3 k-mesh): 7 s and 14 s (spin-polarised) on 4 vCPUs (Intel Xeon).", "Our DFT code, r²SCAN+rVV10 relaxation, 2 runs (12 atoms): 11 s (108 k-points, 2 steps) and 12 s (3×3×3 k-mesh, 7 steps) on 16 vCPUs (Intel Xeon).", "Our DFT code, r²SCAN+rVV10 single point with band energies, 2 runs (12 atoms, 3×3×3 k-mesh): 4 s (bands at 44 k-points) and 8 s (bands at 80 k-points) on 16 vCPUs.", "Our DFT code, r²SCAN+rVV10 single point with band energies (12 atoms, 3×3×3 k-mesh, bands at 15 k-points): 17 s on 4 vCPUs (Intel Xeon).", "Our DFT code, r²SCAN+rVV10+SOC single point with band energies, 2 runs (12 atoms, 3×3×3 k-mesh): 7 s (bands at 7 k-points) and 7 s (with a search for the band edges over many further k-points) on 16 vCPUs (AMD EPYC).", "Together these used 17 vCPU-minutes."]}}